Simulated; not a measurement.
{"formula": "Pt3Pb", "space_group": "Pm-3m", "property": "optical response and colour of a metal", "method": {"name": "r²SCAN", "program": "dft", "known_error": "In our tests on 21 metals, its reflectance near 633 nm missed the measured one by 4 percentage points in the median, but by 19 to 28 in copper, TiN and AuAl₂, and in an earlier test by 38 in VN."}, "notes": ["The spectrum is that of independent particles, without local fields or spin–orbit coupling. The free electrons' damping isn't calculated, but taken as 0.1 eV. The transitions between bands are smeared by 0.1 eV, and their lifetimes, which would smooth peaks and dips, are left out.", "A reflectance is a flat surface's at normal incidence, and the colour is that of its mirror reflection in daylight. They and ε are means over polarisations. The film is free-standing and has that mean ε, and the sunlight is AM1.5G. The sphere is far smaller than the wavelength, and a value for a range is a mean over photon energy.", "The lowest plasmon is taken as the first energy at which ε₁ rises through zero with an ε₂ under 2, or under 5 if that zero is sharp. The strongest peak of energy loss can lie far higher. Over 8 eV ε₁ often grazes zero, so the plasmon can be many eV wide, and another zero could have counted. Its energy hasn't been tested against measurement."], "structure": {"cell": {"a": 4.093}, "sites": [["Pt", "3c", 0, 0.5, 0.5], ["Pb", "1a", 0, 0, 0]], "relaxed_in": "r²SCAN", "starting_structure": "a measured one from the Crystallography Open Database"}, "values": {"unscreened_plasma_energy_of_free_electrons_eV": 2.15, "lowest_plasmon_eV": 21.84, "interband_onset_eV": null, "reflectance_percent": {"450 nm": 63, "550 nm": 68, "633 nm": 59, "650 nm": 57}, "permittivity_at_633_nm": {"ε1": 35, "ε2": 34}, "interband_ε2": {"0.5 eV": 10, "0.75 eV": 14, "1 eV": 22, "1.25 eV": 30, "1.5 eV": 25, "2 eV": 38, "3 eV": 23, "5 eV": 8.5}, "colour_CIELAB": {"L*": 85, "a*": -7, "b*": 2, "C*": 7}, "sunlight_absorbed_by_an_opaque_piece_percent": 42, "daylight_through_a_10_nm_film_percent": 7, "absorption_of_a_small_sphere_in_water_um2_per_um3": {"400 to 700 nm": 7.5, "700 to 1350 nm": 2.2}, "mean_interband_ε2_from_800_to_2500_nm": 21}, "ground_state": {"method": "r²SCAN", "program": "dft", "energy_above_hull_meV_per_atom": 37, "magnetic_order": "none"}, "notes_on_the_results": {"notes": ["The mean ε₁ first rises through zero at 0.31 eV, but with an ε₂ of 18 that is too damped to count as a plasmon. The lowest zero that is sharp, or has little loss, is the plasmon at 21.84 eV.", "Up to 8 eV, the mean ε₂ of the transitions between bands has local peaks of 30 at 1.3 eV, 59 at 2.2 eV and 11 at 5.8 eV. It is already over 1 at 0.3 eV, the lowest energy that is looked at, so no onset is given. A clear window, in which it stays under 1 just above the plasmon, is looked for only where the plasmon lies under 5 eV.", "The absorption of a small sphere of it in water has no strong, clear peak between 0.5 and 5 eV, but rises to 60 μm² per μm³ by 5 eV. The sphere's plasmon needs ε₁ near −3.5 and a small ε₂.", "The remaining notes are on the crystal's structure and ground state.", "Spin–orbit coupling takes the ground state's density of states at the Fermi level from 0.29 to 0.36 per eV per atom."]}, "run_times": {"this_property": ["r²SCAN single point with independent-particle optics (4 atoms, 864 k-points, 36 empty bands): 68 s on 4 vCPUs (AMD EPYC)."]}}